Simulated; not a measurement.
{"film": "amorphous In–Zn oxide (In:Zn = 5:1)", "defect": "one added H", "method": "Plane-wave PAW DFT in VASP 6.6.1, with the potentials In_d, Ga_d_GW, Zn, O and H, at 450 eV, in a periodic amorphous cell of about 72 metal atoms, made self-consistent at the one k-point (¼, ¼, ¼). Each run begins with a rough one in PBEsol, which in a charged cell gives a BRMIX warning, as it starts from neutral atoms. Every run is a single point at a structure that r²SCAN relaxed in our DFT code, in a cell that a learned potential had quenched. A defect's structure is a minimum from a search about one site. It needn't be the lowest there, nor its charge the stable one. The cell has one defect for about 100 O, and a uniform background cancels any charge. Its O are matched to the perfect film's by the least movement, which also names any vacant site, and a distance from the defect is from the nearest of that site and its H. r²SCAN and LAK are meta-GGAs, and HSE06 is a screened hybrid. A quadrupole coupling, as NMR sees it, is C_Q = eQV_zz/h, where V_zz is the largest principal value in size of the electric field gradient at the nucleus, with the atoms at rest and no spin. η is that tensor's asymmetry, from 0 to 1, and near 1 the sign of C_Q means little. Q is 2.85783 for ²H, −25.58 for ¹⁷O, 772 for ¹¹⁵In, 107 for ⁷¹Ga and 122 for ⁶⁷Zn, in mb (Pyykkö, Mol. Phys. 116, 1328, 2018), the last good to 8%. The cores are frozen, so their polarisation is left out. The atoms described are any H, any hydroxyl's O, the nearest metal to any H on metal and, where electrons are trapped, the nearby metal or pair of metals whose spheres gain most s electrons in r²SCAN. Beside an H, those must also match the metals that hold the electrons in our DFT code. If that leaves no O or no metal, the most changed one is added, which is that within 4 Å whose 1s level the defect moves most, up or down. In, Ga and Zn count as bonded to O within 2.65, 2.35 and 2.5 Å, and to H within 2.45, 2.2 and 2.25, and H to O within 1.3.", "film's_making": "The film is modelled by 7 cubic, periodic and stoichiometric cells of 174 atoms, with no surface and no hydrogen of their own. A learned potential cooled each from a melt, at 30 K/ps from 1,900 to 700 K, at no pressure. Most compositions were cooled more slowly, but those like this one then tend to crystallise. 1 more of this film's cells was dropped for beginning to crystallise. r²SCAN relaxed the cells to zero pressure, though a cube keeps a shear stress of about 1 GPa, and aged them: it put a vacancy (neutral, and +2) or a proton at each O, or a hydride beside each metal atom, relaxed, undid that and relaxed again, and kept any form that was over 0.04 eV lower with no O–O or metal–metal bond. A wider search can still find lower ones. A sputtered or ALD film isn't made so, and its structure may differ.", "known_errors": "Against PySCF's r²SCAN with all electrons in 11 small molecules, the gradients at In, Ga and Zn were on average 10 to 12% too small with the usual potentials, and 2 to 4% with semicore ones, which free the next s and p shells. With either they were about 4% too small at O, and 3% too large at H. In four cells of amorphous InGaZnO₄, semicore potentials raised In's by 10%, Ga's by 9% and Zn's by 4%. No value here is corrected for that. In five defects' cells with the usual potentials, a cutoff of 600 eV or four k-points moved an element's in r²SCAN by under 1% on average. No larger cell was tried, and no second code has repeated a film.", "lab_check": "Against seven measured couplings of Zn, Ga and O in crystalline oxides and hydroxides, r²SCAN's median miss was 20%, which misses our bar of 15%, LAK's 20% and HSE06's 18%. r²SCAN's were 20 to 26% too small at three Ga, 43% at the one Zn, and up to 17% too large at three O. With semicore potentials, which we tried afterwards, its median miss was 18%. We found none at In or H, or in a film.", "series": "Quadrupole couplings: added H atoms in amorphous In–Zn oxide (In:Zn = 5:1)", "cell": {"name": "cell 7, site 89", "atoms_with_no_defect": "In60 Zn12 O102", "side_Å": 13.26, "film's_density_g/cm³": 6.63}, "charge": "−1", "hydrogen_is": "H on metal", "atoms_within_4_Å_of_the_defect_or_described_below,_by_their_numbers_in_this_cell,_xyz_in_Å": "H 174: 0.00 0.00 0.00; In 18: -1.10 -0.28 -1.53; In 4: 1.50 1.07 0.61; O 128: -2.23 1.30 -0.66; O 144: 0.69 -1.09 -2.49; O 149: 2.19 1.20 -1.37; O 89: 0.59 1.39 2.45; O 145: 2.43 -0.74 1.39; O 87: -2.51 -1.55 -0.42; O 154: -2.35 -0.57 2.06; In 55: 1.61 -2.58 0.94; O 83: -0.04 -3.17 -0.26; In 8: -1.60 -2.58 1.15; O 121: 0.08 -2.31 2.43; In 17: -1.55 3.09 0.45; O 111: 0.54 3.43 0.54; Zn 63: -3.52 0.02 0.44; O 103: -0.67 1.26 -3.28; In 30: -1.40 1.08 3.13; Zn 70: 1.14 1.90 -2.84; Zn 66: 1.06 -2.94 -2.01; In 53: 2.93 -0.64 -2.23; O 139: 2.71 -2.48 -1.02; O 104: 3.51 1.70 0.81", "about_this_form": ["This form came from a search for H on metal, which usually isn't the lowest at this charge: in r²SCAN a hydroxyl beside a metal–metal bond is often lower.", "The film doesn't go back once this defect is undone, so its changes include a lasting rearrangement."], "nuclei": [{"nucleus": "²H of atom 174", "is": "an H on metal", "neighbours_(and_how_many_O_each_metal_has)": "In at 1.91 Å (5 O), In at 1.94 Å (5 O); nearest O at 2.67 and 2.80 Å", "C_Q_MHz": {"r²SCAN": 0.057, "LAK": 0.059, "HSE06": 0.059}, "η": {"r²SCAN": 0.17, "LAK": 0.17, "HSE06": 0.18}}, {"nucleus": "¹⁷O of atom 128", "is": "the most changed O within 4 Å", "neighbours_(and_how_many_O_each_metal_has)": "Zn at 2.12 Å (5 O), In at 2.13 Å (5 O), In at 2.14 Å (5 O), In at 2.21 Å (5 O)", "from_the_defect_Å": 2.67, "in_the_perfect_film": "In at 2.10 Å (5 O), In at 2.13 Å (6 O), Zn at 2.14 Å (5 O), In at 2.18 Å (5 O)", "moved_from_there_Å": 0.48, "in_the_perfect_film_in_r²SCAN": {"C_Q_MHz": -2.32, "η": 0.86}, "C_Q_MHz": {"r²SCAN": 2.82, "LAK": 2.69, "HSE06": 3.0}, "η": {"r²SCAN": 0.49, "LAK": 0.5, "HSE06": 0.49}}, {"nucleus": "¹¹⁵In of atom 18", "is": "the nearest metal to an H on metal", "neighbours": "O at 2.13, 2.17, 2.19, 2.20 and 2.37 Å; H at 1.91 Å; nearest metal Zn at 2.75 Å", "from_the_defect_Å": 1.91, "in_the_perfect_film": "O at 2.11, 2.13, 2.15, 2.25, 2.29 and 2.38 Å; nearest metal Zn at 2.91 Å", "moved_from_there_Å": 0.55, "in_the_perfect_film_in_r²SCAN": {"C_Q_MHz": -218, "η": 0.24}, "C_Q_MHz": {"r²SCAN": 193, "LAK": 192, "HSE06": 203}, "η": {"r²SCAN": 0.7, "LAK": 0.69, "HSE06": 0.7}}], "other_atoms_within_4_Å": {"columns": "the atom (and its neighbours), its distance from the defect in Å, C_Q in MHz in the perfect film in r²SCAN, the same here in r²SCAN, LAK and HSE06, and η here in r²SCAN", "rows": ["In 4 (5 O and 1 H, was 6 O) 1.94 -252 244 244 256 0.91", "O 144 (In2Zn2) 2.80 2.27 -1.97 -1.82 -2.13 0.77", "O 149 (In2Zn2) 2.85 1.07 1.77 1.64 1.89 0.67", "O 89 (In3, was In4) 2.87 1.97 3.00 2.70 3.22 0.52", "O 145 (In3) 2.90 3.78 2.92 2.66 3.15 0.89", "O 87 (In3Zn) 2.99 2.92 3.08 2.93 3.26 0.07", "O 154 (In3Zn) 3.17 1.40 -1.62 -1.57 -1.69 0.84", "In 55 (5 O) 3.18 199 193 190 203 0.69", "O 83 (In3Zn, was In4) 3.18 -1.26 3.31 3.02 3.57 0.28", "In 8 (6 O) 3.24 -147 165 165 174 0.81", "O 121 (In4) 3.35 -3.29 4.15 3.79 4.41 0.80", "In 17 (5 O) 3.49 -266 -296 -295 -311 0.62", "O 111 (In4) 3.51 1.99 2.48 2.30 2.64 0.96", "Zn 63 (5 O) 3.54 -22.4 -24.7 -25.2 -25.5 0.68", "O 103 (In2Zn2, was InZn2) 3.58 4.22 3.00 2.85 -3.16 0.99", "In 30 (6 O) 3.59 160 -258 -257 -269 0.87", "Zn 70 (4 O) 3.61 28.6 -16.7 -17.0 -17.4 0.92", "Zn 66 (4 O) 3.72 -20.0 21.3 21.6 -22.4 1.00", "In 53 (6 O) 3.73 221 -222 -220 -234 0.60", "O 139 (In3Zn) 3.82 -1.96 -2.15 -1.93 -2.29 0.80", "O 104 (In3Zn) 3.99 1.48 0.99 -0.98 1.05 0.94"]}, "run_times": ["r²SCAN ground state, with core levels and field gradients, in VASP, 2 runs (174 to 175 atoms): 468 to 683 s each on 16 vCPUs (AMD EPYC, Intel Xeon).", "LAK ground state, with core levels and field gradients, in VASP (175 atoms): 672 s on 16 vCPUs (AMD EPYC).", "HSE06 ground state, with core levels and field gradients, in VASP (175 atoms): 2,374 s on 16 vCPUs (Intel Xeon)."]}